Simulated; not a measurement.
{"formula": "MgCu2", "space_group": "Fd-3m", "property": "the elastic constants, and the bulk, shear and Young's moduli", "method": {"name": "small strains, starting from the crystal as relaxed in revPBE", "program": "our DFT code", "run_in": "revPBE", "as_run": ["The strained cells have a Gaussian smearing of 0.1 eV, on a k-mesh whose supercell is about 100 Å across.", "Our DFT code strained the relaxed crystal, in revPBE."], "in_general": "The cell is strained slightly along each independent direction, its atoms are relaxed, and the elastic constants are read from the stresses, in the ground state's own method and magnetic order. The moduli are Hill's means for a dense polycrystal at 0 K. They say how a perfect crystal gives at first, and nothing of when it yields or breaks. Our DFT code, VASP or ABINIT gives the forces and stresses, and our own scripts fit the constants to them. Outside our DFT code they also relax the atoms, and they correct VASP's stress for its cutoff."}, "notes": ["Our DFT code strained the relaxed crystal, in revPBE."], "structure": {"origin_choice": 2, "cell": {"a": 7.104}, "sites": [["Mg", "8a", 0.125, 0.125, 0.125], ["Cu", "16d", 0.5, 0.5, 0.5]], "relaxed_in": "revPBE", "starting_structure": "a measured one from the Crystallography Open Database"}, "values": {"bulk_modulus_in_GPa": 86, "shear_modulus_in_GPa": 36, "Young's_modulus_in_GPa": 95}, "notes_on_the_results": {"notes": ["Elastic constants in GPa (atoms relaxed under strains of about 2%): C₁₁ = 123, C₁₂ = 67.2, C₄₄ = 43.2.", "A polycrystal, by Hill's mean: bulk modulus 85.7 GPa, shear modulus 36.2 GPa, Young's modulus 95.1 GPa, Poisson's ratio 0.32.", "The strained cells have a Gaussian smearing of 0.1 eV, on a k-mesh whose supercell is about 100 Å across. A Gaussian smearing of 0.1 eV, as here, can hide a softness that comes from flat bands at the Fermi level, and this calculation tests neither that width nor its k-mesh."]}, "run_times": {"this_calculation": ["Our DFT code, revPBE relaxation in a fixed cell for the elastic constants, 2 runs (6 atoms, 20×20×20 k-mesh, 3 steps): 6.0 to 7.9 min each on 4 vCPUs (Intel Xeon)."]}}